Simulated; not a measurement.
{"formula": "LiTi3N4", "space_group": "Cmmm", "property": "orbital make-up of the electronic states", "method": {"name": "r²SCAN, with Löwdin's projections of the states", "program": "our DFT code", "known_error": "In our tests on 61 crystals, our DFT code and VASP agreed within 0.05 eV on a centre and 1 point on a share nine times in ten, but another choice of orbitals often changes a share by 10 to 60% of itself, and typically moves a centre by 0.1 eV, or by 0.3 for an early metal's d and 0.7 for a metal's p."}, "notes": ["Our DFT code projects the states on free atoms' orbitals, made orthogonal by Löwdin's method, and our own script averages over energy, so counts and shares are approximate.", "A shell's centre is the mean energy of the middle 80% of its filled states, over all its element's atoms, and its marks are the means around their 10% and 90% points. Its count includes its share of the bonds, so a formally empty shell has one too.", "What a shell has below the lowest energy that is counted, as in the 2s bands of N, O and F, is left out, so its count can be short.", "Energies are from the Fermi level, and states are counted down to −12 eV. A shell may have gaps between its marks, so its centre is a mean and needn't be a level. Weight in a distant band can pull a mark far out, and the centre too.", "Densities of states are of both spins, and are converged to about 5%, except beside narrow peaks and in dips. Those at the Fermi level are averaged over about 0.1 eV, so beside a steep edge they take in its tail.", "The rest of the states lies in shells that aren't named, such as most elements' outer s, or in no orbital, as between the atoms. Most metals' empty p shells aren't projected on, so their neighbours' counts and shares take in part of that weight."], "values": {"filled_shells": {"Ti 3d": {"electrons_per_atom": 2.3, "centre_eV": -4.22, "lower_mark_eV": -6.1, "upper_mark_eV": -1.2}, "N 2p": {"electrons_per_atom": 4.2, "centre_eV": -4.27, "lower_mark_eV": -6.1, "upper_mark_eV": -2.2}}, "states_at_the_fermi_level_per_eV_per_atom": 0.18, "mean_states_per_eV_per_atom_in_ranges_from_the_fermi_level": {"−1.5 to 0 eV": 0.1, "−0.3 to 0 eV": 0.16, "0 to 0.3 eV": 0.22, "0 to 1.5 eV": 0.37}, "shares_at_the_fermi_level_percent": {"Ti 3d": 80, "N 2p": 18, "the rest": 2}, "states_at_the_fermi_level_per_eV_per_atom_of_its_element": {"Ti 3d": 0.38, "N 2p": 0.064}}, "structure": {"cell": {"a": 5.987, "b": 8.313, "c": 2.979}, "sites": [["Li", "2a", 0, 0, 0], ["Ti", "2b", 0.5, 0, 0], ["Ti", "4f", 0.25, 0.25, 0.5], ["N", "4h", 0.2647, 0, 0.5], ["N", "4i", 0, 0.2528, 0]], "relaxed_in": "r²SCAN", "starting_structure": "a calculated one from the Alexandria database"}, "ground_state": {"method": "r²SCAN", "program": "our DFT code", "energy_above_hull_meV_per_atom": 17, "magnetic_order": "none"}, "notes_on_the_results": {"notes": ["Within 1.5 eV of the Fermi level the density of states, per eV and atom and averaged over about 0.1 eV, is highest (0.51) at +1.20 eV. Within 1.5 eV of the Fermi level it is lowest (0.055) at −1.15 eV.", "The remaining notes are on the crystal's structure and ground state.", "The crystal lies 17 meV per atom above another structure of this formula, one from our own calculations in space group C2/m."]}, "run_times": {"this_property": ["Our DFT code, r²SCAN single point with density of states (8 atoms, 588 k-points, 4,312-point k-mesh for the density of states): 18 s on 16 vCPUs (Intel Xeon)."]}}